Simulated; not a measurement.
{"formula": "Y2ZrAlN", "space_group": "P4/mmm", "property": "plasma frequency and Fermi velocity", "method": {"name": "r²SCAN", "program": "The DFT code and BoltzTraP2 26.3.1", "known_error": "In our tests on 28 metals, its plasma frequencies missed the measured ones by 13% in the median and were mostly too high, most of all in the magnets Fe and FeSn, at 1.7 and 2.6 times the measured."}, "notes": ["BoltzTraP2 interpolated the bands from 200 irreducible k-points. The sums over the Fermi surface are at 300 K, without spin–orbit coupling. The plasma frequency is Drude's, unscreened. All electrons are taken to have one mean free path λ, which isn't calculated. Correlations that make electrons heavier are left out."], "values": {"plasma_frequency_eV": 3.96, "rms_fermi_velocity_1e5_m_per_s": 4.77, "resistivity_times_mean_free_path_1e-16_ohm_m2": 15.2, "lowest_plasma_frequency_eV": 3.8, "highest_plasma_frequency_eV": 4.04, "resistivity_times_mean_free_path_along_best_axis_1e-16_ohm_m2": 14.4, "resistivity_times_mean_free_path_along_worst_axis_1e-16_ohm_m2": 17.0}, "structure": {"cell": {"a": 4.756, "c": 4.471}, "sites": [["Y", "2e", 0, 0.5, 0.5], ["Zr", "1a", 0, 0, 0], ["Al", "1c", 0.5, 0.5, 0], ["N", "1b", 0, 0, 0.5]], "relaxed_in": "r²SCAN", "starting_structure": "a calculated one from the Alexandria database"}, "ground_state": {"method": "r²SCAN", "program": "dft", "energy_above_hull_meV_per_atom": 88, "magnetic_order": "none"}, "notes_on_the_results": {"notes": ["The plasma frequency is 4.04 eV in the ab plane and 3.80 along c, with a root mean square of 3.96. On their own k-mesh, these sums have 0.53 states per eV and atom at the Fermi level.", "The resistivity times λ is 14.4 × 10⁻¹⁶ Ω m² in the ab plane and 17.0 along c, with a harmonic mean of 15.2."]}, "run_times": {"this_property": ["r²SCAN single point with band energies, 3 runs (5 atoms, 432 k-points): from 11 s (bands at 80 k-points) to 16 s (bands at 200 k-points) on 4 vCPUs (AMD EPYC), summing to 42 s.", "BoltzTraP2, band interpolation and Boltzmann transport, 2 runs (5 atoms): 3 s (2 bands, 80 irreducible k-points) and 3 s (3 bands, 200 irreducible k-points) on 4 vCPUs (AMD EPYC).", "Together these used 3.2 vCPU-minutes."]}}